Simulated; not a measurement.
{"title": "Diffusion of Re through AuAl₂, by Al vacancies", "series": ["Guests in AuAl₂, on the Al site", "Re in intermetallic compounds, on a host atom's site"], "method": "Plane-wave PAW DFT in our DFT code, in a neutral periodic cell of the ideal crystal, of fixed size, at 0 K, with no zero-point energy or spin–orbit coupling. The learned potential PET-MAD-S 1.6 proposed starting structures, and gives none of the values. r²SCAN relaxed them with quicker settings: a 2×2×2 k-mesh, a smearing of 0.2 eV, coarser grids, larger cores for a host's late metals, and plane waves that fade out around 390 eV. r²SCAN's energies are single points at those structures, on a 6×6×6 mesh (interpolated from a coarser one) with that cutoff at 450 eV and a search for lower electronic and magnetic states, and are extrapolated from a smearing of 0.1 eV to none. PBEsol, RPBE and optB86b-vdW gave single points on the coarse mesh, with spin only where r²SCAN has moments and with those structures stretched to each one's own lattice, and take r²SCAN's correction for the mesh.", "search": "The potential found 24 forms and tried 124 paths between them. r²SCAN then made 21 relaxations, screened the saddles that could matter by single points, and made 9 climbing-image elastic bands, from bent starts. No saddle's vibrations were calculated. The search allows one vacancy, within 5.5 Å of the guest, and at most one host atom on a wrong site, so it leaves out clusters of vacancies. This is diffusion through the perfect lattice, while in a real film grain boundaries are often much faster.", "definitions": "The migration barrier is the highest saddle of the lowest path found on which the guest can travel without end, over the defect's lowest form. The pair has to travel as a whole, so the vacancy must also get round the guest, or leave it and come back. A binding energy is positive where the two attract. The activation energies are the highest saddle over the lone guest on its site, with and without the cost of making the vacancy, and hold at low temperature while few guests are paired. But where a vacancy costs less than the binding energy, most guests on these sites are paired in equilibrium, so the one with equilibrium vacancies counts from the pair, and equals the migration barrier. Clusters aren't allowed for. A guest that prefers another sort of site has to pay that difference too. A removed host atom goes to a reservoir at either of two limits. Each is where the host meets that pure element (face-centred cubic Au; face-centred cubic Al) or, if that comes first, where the other element's vacancies cost nothing. Each method has its own limits, which are named as in r²SCAN. These are outer bounds, which ignore antisites, the host's other compounds and any that the guest would form. A relaxation volume is by how much the defect would swell a free crystal, and directions are on the conventional cell's three axes.", "known_errors": "Against measurements, the main method's activation energies with equilibrium vacancies, taken at a pure element's chemical potential or midway between the two and not at these records' narrower limits, were 51% off on average (2.25 eV, and at worst 101% too high, for Mo in MoSi₂) for 10 cases in TiC, ZrC, NbC, NiAl, MoSi₂, TiSi₂, CoSi₂ and TiN, and 9 were too high. That misses our mark for the values. The other functionals erred alike. The cell's size and the search's limits explain a part. The rest, which wasn't tested, is probably that real samples are off stoichiometry, and diffuse by clusters of defects or along boundaries. So diffusion in a real film may be many decades faster. The barrier wasn't checked apart from the other terms. In tests, a final mesh 1.6 times as dense moved 9 barriers by 0.01 eV on average (0.4% of their size, and 0.03 eV at most), and 21 vacancies' formation energies by 0.03 eV on average (1.4% of their size, and 0.13 eV at most). Cells of twice the size moved 14 barriers by 0.09 eV on average (3.0% of their size, and 0.39 eV at most), and 12 vacancies' formation energies by 0.07 eV on average (2.3% of their size, and 0.29 eV at most). VASP in our DFT code's place moved 7 barriers by 0.01 eV on average (0.3% of their size, and 0.02 eV at most), and 4 vacancies' formation energies by 0.01 eV on average (0.3% of their size, and 0.02 eV at most). The search can miss a lower path or form. Of 53 routes that a test searched again, twice as hard and with other potentials, 4 ended with a saddle or a resting form over 0.1 eV lower, and 2 with one that much higher, by up to 23% of the barrier. Binding energies are less sure in proportion. The denser mesh moved 7 of them by 0.03 eV on average (9% of their size, and 0.06 eV at most), and the larger cells moved 10 by 0.04 eV (10%, and 0.14 eV at most).", "doubts": ["Some of these results are doubtful; see the notes after them."], "host": {"name": "AuAl₂", "structure": "fluorite", "space_group": "Fm-3m (225)", "r²SCAN lattice constants, Å": [6.012, 6.012, 6.012], "r²SCAN bulk modulus, GPa": 118, "supercell": "96 sites, at least 12.02 Å from their images", "formation energy, eV per atom": {"r²SCAN": -0.48, "PBEsol": -0.45, "RPBE": -0.42, "optB86b-vdW": -0.44}, "r²SCAN mean Bader charges, e": {"Au": -3.81, "Al": 1.9}, "r²SCAN chemical potentials, in eV from the pure elements'": {"Au-rich": {"Au": 0.0, "Al": -0.73}, "Al-rich": {"Au": -1.45, "Al": 0.0}}}, "values": {"migration barrier, eV": {"PBEsol": 2.2, "RPBE": 2.33, "optB86b-vdW": 2.14}, "vacancy's formation energy, eV": {"against pure Al": {"r²SCAN": 1.9, "PBEsol": 1.92, "RPBE": 1.49, "optB86b-vdW": 1.74}, "Au-rich": {"r²SCAN": 1.18, "PBEsol": 1.24, "RPBE": 0.86, "optB86b-vdW": 1.08}, "Al-rich": {"r²SCAN": 1.9, "PBEsol": 1.92, "RPBE": 1.49, "optB86b-vdW": 1.74}}, "activation energy with equilibrium vacancies, eV": {"Au-rich": {"PBEsol": 2.2, "RPBE": 2.33, "optB86b-vdW": 2.14}, "Al-rich": {"PBEsol": 2.61, "RPBE": 2.33, "optB86b-vdW": 2.38}}, "binding energy of the lowest pair, eV": {"PBEsol": 1.51, "RPBE": 1.71, "optB86b-vdW": 1.5}, "activation energy at a fixed concentration of vacancies, eV": {"PBEsol": 0.69, "RPBE": 0.61, "optB86b-vdW": 0.64}, "r²SCAN binding energy of a pair 4.25 Å apart, partly with the quicker settings, eV": 0.17, "the path's highest hop that moves the guest": {"in which": "an atom of Al moves 3.18 Å and the guest moves 1.23 Å", "its top over the lowest pair, eV": {"r²SCAN": 2.24, "PBEsol": 2.01, "RPBE": 1.86, "optB86b-vdW": 1.71}}, "directions": "That barrier is for travel in all three dimensions."}, "rates": {"about": "Each is log₁₀ of a rate in s⁻¹, as ν exp(−E/kT) with that functional's energy. ν is 4.7 THz, the frequency in a sine-shaped well of the limiting hop's r²SCAN height, length and mass. That leaves out the entropy and the number of equivalent hops, which can add two or more decades, and an error of 0.1 eV is 0.75 decades at 400 °C.", "one pair's passages over the highest saddle": {"100 °C": {"r²SCAN": -20.1, "PBEsol": -17.1, "RPBE": -18.7, "optB86b-vdW": -16.2}, "400 °C": {"r²SCAN": -5.5, "PBEsol": -3.8, "RPBE": -4.7, "optB86b-vdW": -3.3}, "800 °C": {"r²SCAN": 1.3, "PBEsol": 2.3, "RPBE": 1.7, "optB86b-vdW": 2.6}}}, "the lowest form, in r²SCAN": {"form": "The guest lies off the sites, 2.57 Å from the nearest. Empty sites: Al (2.6 Å from the guest), Al (5.0 Å from the guest).", "guest's nearest atoms' distances, Å": {"Al": [2.62, 2.62, 2.62, 2.63, 2.64, 2.64, 2.64], "Au": [3.0, 3.02, 3.03, 3.03, 3.03, 3.03]}, "guest's Bader charge, e": -2.09, "guest's Bader volume, Å³": 25.7, "guest's moment, μB": 0.0, "relaxation volume, Å³": -1.4, "atoms around the guest (x y z from it, Å)": "Al -1.45 -1.54 -1.55; Al 1.55 -1.54 1.45; Al -1.51 1.53 1.51; Al -1.54 -1.46 1.54; Al 1.55 1.46 -1.55; Al -1.52 1.52 -1.54; Al 1.54 1.52 1.52; Au -0.05 -3.00 0.05; Au 0.02 3.02 -0.02; Au 0.03 -0.03 -3.03; Au -3.03 0.01 -0.03; Au 0.03 0.01 3.03; Au 3.03 -0.03 -0.03"}, "the highest saddle, in r²SCAN": {"on a hop in which": "an atom of Al moves 2.93 Å", "that atom's nearest atoms' distances, Å": {"Au": [2.47, 2.48, 2.83], "Al": [2.77, 2.83, 3.17], "Re": [3.01]}, "guest's nearest atoms' distances, Å": {"Au": [2.61, 2.63, 2.65, 2.67], "Al": [2.88, 2.97, 2.98, 3.01, 3.02, 3.03]}, "guest's Bader charge, e": 0.01, "guest's Bader volume, Å³": 21.8, "guest's moment, μB": 0.0, "relaxation volume, Å³": -0.5, "atoms around the guest (x y z from it, Å)": "Au 1.53 -1.48 -1.50; Au -1.43 -1.40 1.70; Au -1.46 1.59 -1.54; Au 1.60 1.53 1.50; Al -2.88 0.11 0.05; Al 0.05 0.03 -2.97; Al 0.08 2.98 -0.01; Al -1.78 -2.36 -0.56; Al 3.02 0.02 -0.01; Al 0.13 0.09 3.02"}, "path": {"about": "Energies here are r²SCAN's with the quicker settings, over form A, which is the lowest with the final ones. These hops can be repeated without end, and each round advances the guest by 4.25 Å along [1 0 -1] on average.", "forms": {"A": {"energy, eV": 0.0, "form": "The guest lies off the sites, 2.57 Å from the nearest. Empty sites: Al (2.6 Å from the guest), Al (5.0 Å from the guest)."}, "B": {"energy, eV": 1.41, "form": "The guest is on a site of Al, 0.05 Å from its centre. Empty site: Al (4.2 Å from the guest)."}, "C": {"energy, eV": 1.54, "form": "The guest is on a site of Al, 0.02 Å from its centre. Empty site: Al (3.0 Å from the guest)."}, "D": {"energy, eV": 1.66, "form": "The guest lies off the sites, 1.25 Å from the nearest. Empty or shared sites: Au (1.3 Å from the guest), Al (1.4 Å from the guest). An atom of Au (2.8 Å from the guest) stands on a site of Al."}, "E": {"energy, eV": 1.51, "form": "The guest lies off the sites, 1.04 Å from the nearest. Empty or shared sites: Au (1.0 Å from the guest), Al (1.6 Å from the guest). An atom of Au (3.1 Å from the guest) stands on a site of Al."}}, "hops": [{"from": "B", "to": "C", "in which": "an atom of Al moves 2.93 Å", "top, eV": 2.46}, {"from": "C", "to": "B", "in which": "an atom of Al moves 2.93 Å", "top, eV": 2.46}, {"from": "B", "to": "D", "in which": "an atom of Au moves 2.04 Å and the guest moves 1.32 Å", "top, eV": 2.11}, {"from": "D", "to": "E", "in which": "an atom of Al moves 3.18 Å and the guest moves 1.23 Å", "top, eV": 2.53}, {"from": "E", "to": "D", "in which": "an atom of Al moves 3.18 Å and the guest moves 1.23 Å", "top, eV": 2.53}, {"from": "D", "to": "B", "in which": "an atom of Au moves 2.04 Å and the guest moves 1.32 Å", "top, eV": 2.11}]}, "notes_on_the_results": {"doubts": ["A host atom's hop limits the path, and atoms can take wrong sites well under its top. Cycles with two host atoms on wrong sites weren't tried, so the barrier is an upper bound.", "The guest's moment in the lone guest differs between the two meshes, so the other methods' correction for the mesh is doubtful."]}, "run_times": ["r²SCAN relaxation of the perfect supercell, in our DFT code (96 atoms): 43 s on 16 vCPUs (AMD EPYC).", "r²SCAN single points at the full cutoff, on the fine mesh with a search for lower electronic states, and on the coarse mesh, in our DFT code, 7 runs (95 to 96 atoms): 21 to 48 s each on one H100.", "single points in PBEsol, RPBE, optB86b-vdW, in our DFT code, 4 runs (95 to 96 atoms): 11 to 21 s each on one H100.", "relaxations of a reference crystal or molecule in each functional, in our DFT code, 8 runs (1 to 3 atoms): 5 to 14 s each on 8 vCPUs (AMD EPYC, Intel Xeon).", "a search for forms and paths with the learned potential PET-MAD-S 1.6, which only proposes structures (95 atoms): 2,145 s on 8 vCPUs (AMD EPYC).", "a stretch of the search for the lowest path, which is many r²SCAN relaxations and elastic bands, in our DFT code (95 atoms): 488 s on one H100.", "a search for single sites' forms with the learned potential PET-MAD-S 1.6, which only proposes structures, 2 runs (95 to 96 atoms): 50 to 202 s each on 4 vCPUs (Intel Xeon).", "r²SCAN relaxations of one site, in our DFT code, 2 runs (95 to 96 atoms): 123 to 334 s each on 8 vCPUs (AMD EPYC, AMD EPYC 9755)."]}